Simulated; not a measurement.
{"formula": "FeSO4·H2O", "space_group": "C2/c", "property": "the elastic constants, and the bulk, shear and Young's moduli", "method": {"name": "small strains, starting from the crystal as relaxed in optB86b-vdW", "program": "VASP 6.6.1", "run_in": "optB86b-vdW", "as_run": ["VASP strained the relaxed crystal, in optB86b-vdW."], "in_general": "The cell is strained slightly along each independent direction, its atoms are relaxed, and the elastic constants are read from the stresses, in the ground state's own method and magnetic order. The moduli are Hill's means for a dense polycrystal at 0 K. They say how a perfect crystal gives at first, and nothing of when it yields or breaks. Our DFT code, VASP or ABINIT gives the forces and stresses, and our own scripts fit the constants to them. Outside our DFT code they also relax the atoms, and they correct VASP's stress for its cutoff."}, "notes": ["VASP strained the relaxed crystal, in optB86b-vdW."], "structure": {"cell": {"a": 6.973, "b": 7.661, "c": 7.575, "beta": 116.25}, "sites": [["Fe", "4c", 0.25, 0.25, 0], ["H", "8f", 0.0877, 0.0324, 0.7066], ["S", "4e", 0, 0.4092, 0.25], ["O", "4e", 0, 0.8921, 0.25], ["O", "8f", 0.0114, 0.3, 0.0935], ["O", "8f", 0.1952, 0.4744, 0.8373]], "relaxed_in": "optB86b-vdW", "starting_structure": "a measured one from the Crystallography Open Database"}, "values": {"bulk_modulus_in_GPa": null, "shear_modulus_in_GPa": null, "Young's_modulus_in_GPa": null}, "notes_on_the_results": {"notes": ["Stiffness: no result. A strained cell's calculation didn't finish."]}, "run_times": {"this_calculation": ["The learned potential PET-OMat, finite-difference Hessian to precondition DFT's relaxation, 7 runs (36 atoms): 10 to 18 s each on 4 vCPUs (AMD EPYC), summing to 83 s.", "VASP, optB86b-vdW relaxation in a fixed cell for the elastic constants, 6 runs (36 atoms, 7×7×7 k-mesh, spin-polarised): from 76 min (3 steps) to 4.2 h (4 steps) on 32 vCPUs, summing to 14 h.", "VASP, optB86b-vdW relaxation in a fixed cell for the elastic constants, unfinished (36 atoms, 7×7×7 k-mesh, spin-polarised): 11 h on 32 vCPUs (AMD EPYC).", "Together these used 815 vCPU-hours."]}}